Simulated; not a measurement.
{"formula": "Li4TiF7", "space_group": "Imm2", "property": "Bader charges", "method": {"name": "r²SCAN+U (U = 1.4 eV on Ti), with Bader's analysis of the density", "program": "our DFT code", "known_error": "In our tests on over 100 crystals, our DFT code's and VASP's mean charges of an element differed by 0.01 e in the median, and by about 0.3 e at most, in perchlorates, where our DFT code's match a calculation with all the electrons."}, "notes": ["Sites are numbered by element in the order of the structure's list, and are given only where an element's atoms differ by 0.05 e or more.", "A Bader charge is not an oxidation state: in a salt it's usually smaller, and in an alloy it also counts how the atoms share the space.", "Our own script averages the atoms' charges, and gives any maximum of the density on a bond between two like atoms of a non-metal or metalloid to those atoms.", "The remaining notes are on the crystal's structure and ground state.", "In our tests on five chlorides and bromides, the gap in r²SCAN with a U was up to 1.5 eV too narrow. We have tested no fluoride, whose gap may be several eV too narrow.", "r²SCAN+U can choose the wrong magnetic order, or give one to a crystal that really has none.", "A U can give moments to a compound with one d electron that really has none, as it does the metal SrVO₃, and VO₂, whose ions really pair.", "With a U, an order of the d orbitals can distort a crystal far more than it really does."], "caution": "The crystal's structure or ground state is in some doubt; see the notes after the results.", "values": {"mean_charges_e": {"Li": 0.91, "Ti": 2.23, "F": -0.84}, "charges_of_unlike_sites_e": {"F1": -0.84, "F2": -0.83, "F3": -0.9, "F4": -0.82}, "mean_basin_volumes_Å3": {"Li": 2.9, "Ti": 8.1, "F": 16.5}}, "structure": {"cell": {"a": 5.836, "b": 5.923, "c": 8.374}, "sites": [["Li", "4c", 0.2524, 0, 0], ["Li", "4d", 0, 0.2493, 0.2532], ["Ti", "2a", 0, 0, 0.6275], ["F", "2a", 0, 0, 0.3859], ["F", "2a", 0, 0, 0.8686], ["F", "2b", 0, 0.5, 0.3736], ["F", "8e", 0.2354, 0.2419, 0.627]], "relaxed_in": "r²SCAN+U (U = 1.4 eV on Ti)", "starting_structure": "a calculated one, made by putting other elements into a structure from the Materials Project or the Crystallography Open Database and relaxing it with the learned potential PET-OMat"}, "ground_state": {"method": "r²SCAN+U", "program": "our DFT code", "energy_above_hull_meV_per_atom": 27, "magnetic_order": "ferromagnetic", "kind_of_order_is_decided_in_this_method": false}, "notes_on_the_results": {"notes": ["The basins leave out 6% of the cell, where the density is under 0.001 electrons per bohr³.", "The remaining notes are on the crystal's structure and ground state.", "The crystal's relaxation began in space group F-43m with 12 atoms in the primitive cell, and didn't keep that symmetry.", "The magnetic order is undecided, since the lowest states are too close to rank with confidence.", "The gap depends on the order: in r²SCAN+U and on the same k-points, another state, with opposed spins and no net moment, has a gap that is 0.06 eV wider."]}, "run_times": {"this_property": ["Our DFT code, r²SCAN+U single point with Bader charges (12 atoms, 320 k-points, spin-polarised): 25 s on 16 vCPUs (Intel Xeon)."]}}